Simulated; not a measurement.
{"material": "A free film of non-polar orthorhombic (Pbcn) ZrO2 with (100) faces, 6 layers of cations thick, at +3% biaxial strain, bare", "series": ["A free film of non-polar orthorhombic (Pbcn) ZrO2 with (100) faces, 6 layers of cations thick, bare. What changes is the strain.", "A free film of ZrO2 with faces that come from the fluorite cube's {100}, 6 layers of cations thick, at +3% biaxial strain, bare. What changes is the phase and its face.", "A free film of a compound in the phase non-polar orthorhombic (Pbcn) with (100) faces, 6 layers of cations thick, at +3% biaxial strain, bare. What changes is the compound."], "method": "Plane-wave PAW DFT in VASP 6.6.1, with static nuclei and a 600 eV cutoff, on a neutral periodic film of Zr12O24 with 14 Å of vacuum and a dipole correction. It was cut from the crystal's r²SCAN+rVV10 structure (indexed on a cell of 5.029, 5.615 and 5.183 Å at 90.0°, 90.0° and 90.0°), with a face of 5.338 × 5.783 Å at 90.0°. Energies are on a 2×2 k-mesh that is shifted off Γ. Levels are on a 2×2 one with Γ, which can miss a band's edge, and so are HSE06's energies, as differences from r²SCAN+rVV10's. One-shot HSE06 is HSE06's energy and levels on r²SCAN+rVV10's orbitals, without self-consistency. There is no vibrational energy, substrate or electrode. The learned potential PET-MAD, with an electrostatic term of ours, relaxed 193 arrangements of a face on 1 cut between the layers of cations, with the inside held, and then 10 whole films. It also relaxed 23 starts made from the forms that like films take at another thickness or strain, in a smaller cell or in a like compound. With steps from PET-MAD, r²SCAN+rVV10 relaxed 4 structures, and this is the lowest that keeps the phase. The others ended -0.14, -1.10 and -1.16 eV from it. No larger cell was searched, and no other phase unless this film or a like one fell into it. Every atom was free, with no symmetry. The other functionals' values are single points on that structure and on its crystal's. By our own marks, a film keeps its phase if at most a twentieth of its middle layers' bonds break, as few are new, and as vectors they lie within 0.35 Å of the crystal's on average. A bond that moves by over 1.2 Å counts as broken.", "known_errors": ["r²SCAN+rVV10's bare surface energies, as means over Wulff shapes, against 17 measured on oxides, nearly all by calorimetry on powders: 28% off on average (our mark is 25%), and 7 are too large in size; the changes between them are 79% off (mark 50%), and 37 of 49 go the right way. This missed our marks. The measurements disagree too: monoclinic ZrO2 has 3.45 J/m² by its heat of solution (Radha et al., 2009), and 1.93 by that of adsorbing water (Drazin and Castro, 2015).", "r²SCAN+rVV10's shifts of the outer atoms, against 18 from diffraction on TiO2, Al2O3, MgO and ZnO: 64% off on average (our mark is 40%), and 12 are too large in size; 16 of 18 have the right sign. This missed our marks.", "The crystals' ionisation energies in HSE06, one-shot or self-consistent, against 9 from photoemission on oxides and GaN: 7% off on average (our mark is 10%), and 3 are too large in size; the changes between them are 71% off (mark 50%), and 24 of 27 go the right way. This missed our marks.", "A search with twice the effort, from another seed, found a lower form, by over 0.02 J/m², in 0 of 40 bare films that keep their phase. The largest gain was 0.00 J/m², or 0% of their mean surface energy.", "The records give the forms so found, but a film with no such start may have missed as much.", "In PBEsol, Quantum ESPRESSO's energies for each area differ from VASP's by 1.1% on average, in 82 of our bare films.", "On average over the 319 of our bare ZrO2 films that had both, one-shot HSE06 differs from self-consistent HSE06 by 0.2% in the energy for each area, +0.05 eV (+0.6%) in the ionisation energy and +0.12 eV (+2.4%) in the gap."], "doubts": ["Some of these results are doubtful; see the notes after them."], "thickness_at_the_crystal's_density_nm": 1.47, "r²SCAN+rVV10_phase": "Of the 36 bonds that its middle has as cut, it has broken 0, and it has made 0 new. As vectors they lie 0.03 Å from the crystal's. The coordination there is 5.9. So it keeps its phase. It is only metastable, as another film that was found lies 1.16 eV a cell (97 meV per cation) lower in r²SCAN+rVV10, at the same lattice. Of the 36 bonds that that one's middle has as cut, it has broken 21, and it has made 9 new. As vectors they lie 1.68 Å from the crystal's. The coordination there is 5.9. So it has left its phase, as it was cut. Of the compound's crystals that we calculated, each turned and strained to fit, the nearest to its middle is monoclinic (P2₁/c), with the atoms a root-mean-square 0.56 Å off, and the next is polar orthorhombic (Pca2₁), at 1.00 Å. That is no close fit.", "energies": {"about": "The film's energy over that of its crystal under the same strain, for the area of its two faces, so it's their mean.", "surface_energy_J_per_m2": {"r²SCAN+rVV10": 1.993, "r²SCAN": 1.781, "PBEsol": 1.611, "LDA": 1.806, "one-shot HSE06": 1.641, "HSE06": 1.638, "spread_as_percent_of_the_main_value": 19}, "the_compound's_usual_phase": "monoclinic (P2₁/c)", "the_film's_energy_over_that_phase's_crystal_meV_per_cation": {"r²SCAN+rVV10": 799.3, "r²SCAN": 703.3, "PBEsol": 693.1, "LDA": 814.3, "one-shot HSE06": 636.7, "HSE06": 639.8}, "its_own_crystal's_part_of_that_meV_per_cation": {"r²SCAN+rVV10": 159.0, "r²SCAN": 131.1, "PBEsol": 175.7, "LDA": 234.2, "one-shot HSE06": 109.6, "HSE06": 113.7}}, "r²SCAN+rVV10_stress": {"about": "The film's stress beyond its crystal's, as the mean of its two faces. It's positive where a face would shrink, and x is along the cell's first axis.", "surface_stress_N_per_m": {"xx": -4.05, "yy": -1.07, "xy": 0.0}, "the_crystal's_own_GPa": {"xx": 4.26, "yy": 1.57, "xy": 0.0}}, "levels_eV": {"the_top's_vacuum_over_the_bottom's": {"r²SCAN+rVV10": 0.0, "r²SCAN": 0.0, "PBEsol": 0.0, "LDA": 0.0, "HSE06": 0.0}, "about_the_edges": "Against the vacuum beside each face. The film's own edges are its last filled and first empty levels, wherever in the film they lie. The crystal's edges are those of the bulk, placed by the mean potential at the middle layers' cations, so they leave out surface states and confinement.", "the_film's_own_edges": {"r²SCAN+rVV10": {"top": {"ionisation_energy": 7.68, "electron_affinity": 3.11}, "bottom": {"ionisation_energy": 7.68, "electron_affinity": 3.12}, "gap": 4.56}, "one-shot HSE06": {"top": {"ionisation_energy": 8.43, "electron_affinity": 2.65}, "bottom": {"ionisation_energy": 8.43, "electron_affinity": 2.65}, "gap": 5.77}, "HSE06": {"top": {"ionisation_energy": 8.42, "electron_affinity": 2.76}, "bottom": {"ionisation_energy": 8.42, "electron_affinity": 2.76}, "gap": 5.66}}, "the_crystal's_edges": {"r²SCAN+rVV10": {"top": {"ionisation_energy": 7.9, "electron_affinity": 3.02}, "bottom": {"ionisation_energy": 7.9, "electron_affinity": 3.02}, "gap": 4.88}, "one-shot HSE06": {"top": {"ionisation_energy": 8.63, "electron_affinity": 2.56}, "bottom": {"ionisation_energy": 8.63, "electron_affinity": 2.57}, "gap": 6.06}, "HSE06": {"top": {"ionisation_energy": 8.63, "electron_affinity": 2.66}, "bottom": {"ionisation_energy": 8.63, "electron_affinity": 2.66}, "gap": 5.97}}}, "r²SCAN+rVV10_structure": {"about": "Coordinations are Hoppe's effective ones, with their weighted bond lengths. An anion's charge is Bader's, with its hydrogens'. A face's anions are those down to 1.2 Å under its outer layer of cations.", "space_group_within_0.05_A": "Pca2_1", "its_cut_leaves_two_like_faces": true, "the_crystal": {"coordination": 5.8, "bond_A": 2.104, "bader_charge_e": 2.69, "anions": ["8 O on 3 cations at 2.11 Å, -1.35 e"]}, "layers_of_cations_from_the_top": {"coordination": [4.6, 5.9, 5.9, 5.9, 5.9, 4.6], "bond_A": [2.024, 2.103, 2.104, 2.104, 2.103, 2.024], "bader_charge_e": [2.57, 2.69, 2.69, 2.69, 2.69, 2.57]}, "spacings_between_them_A": [2.43, 2.447, 2.442, 2.447, 2.43], "their_changes_from_the_crystal's_percent": [-0.6, 0.1, -0.1, 0.1, -0.6], "each_face's_anions_and_any_foreign_ones_inside": {"top": ["2 O on 2 cations at 1.97 Å, -1.23 e", "2 O on 3 cations at 2.10 Å, -1.32 e"], "bottom": ["2 O on 2 cations at 1.97 Å, -1.23 e", "2 O on 3 cations at 2.10 Å, -1.32 e"]}, "cell_A": [[5.338, 0.0, 0.0], [0.0, 5.783, 0.0], [0.0, 0.0, 28.3]], "fractional_positions": {"O": "0.5726 0.4121 0.7532; 0.0727 0.5874 0.7532; 0.9254 0.3946 0.6738; 0.4254 0.6046 0.6738; 0.4235 0.0995 0.6708; 0.9235 0.8998 0.6708; 0.0706 0.1084 0.5907; 0.5706 0.8909 0.5906; 0.0723 0.6107 0.5818; 0.5723 0.3886 0.5818; 0.9183 0.3919 0.5041; 0.4183 0.6073 0.5041; 0.4182 0.1073 0.4959; 0.9183 0.8919 0.4959; 0.0723 0.1107 0.4182; 0.5723 0.8886 0.4182; 0.5707 0.3909 0.4094; 0.0706 0.6083 0.4094; 0.4235 0.5995 0.3292; 0.9235 0.3998 0.3292; 0.9254 0.8946 0.3262; 0.4254 0.1047 0.3262; 0.5726 0.9120 0.2468; 0.0726 0.0871 0.2468", "Zr": "0.7771 0.6379 0.7155; 0.2771 0.3615 0.7155; 0.7390 0.1689 0.6296; 0.2390 0.8304 0.6296; 0.7452 0.6753 0.5432; 0.2452 0.3239 0.5431; 0.2452 0.8239 0.4569; 0.7452 0.1753 0.4569; 0.2390 0.3304 0.3704; 0.7390 0.6688 0.3704; 0.2771 0.8614 0.2845; 0.7771 0.1378 0.2845"}}, "notes_on_the_results": {"doubts": ["ZrO2's free Pbcn crystal isn't quite a minimum in r²SCAN+rVV10. ", "Any faces with which it leaves its phase are passed over, so its faces needn't be those that it has at other thicknesses.", "No barrier towards the lower film was calculated, so this one may only rest on a shoulder on the way there."]}, "run_times": ["a crystal's r²SCAN+rVV10 relaxation in VASP, with steps from PET-MAD, 11 runs (12 to 24 atoms): 274 to 1,537 s each on 16 vCPUs (AMD EPYC, Intel Xeon).", "a search of the faces with the learned potential PET-MAD, 2 runs (36 atoms): 87 to 140 s each on 16 vCPUs (Intel Xeon).", "a film's r²SCAN+rVV10 relaxation in VASP, with steps from PET-MAD, 4 runs (36 atoms): 578 to 1,196 s each on 16 vCPUs (AMD EPYC, Intel Xeon).", "relaxations with the learned potential PET-MAD, 4 runs (36 atoms): 54 to 68 s each on 8 vCPUs (AMD EPYC, Intel Xeon).", "a film's single points in VASP, in r²SCAN+rVV10, r²SCAN, PBEsol and the LDA, with Bader's charges by critic2 (36 atoms): 899 s on 16 vCPUs (Intel Xeon).", "a film's one-shot HSE06 single point in VASP, after one in r²SCAN+rVV10 (36 atoms): 452 s on 16 vCPUs (Intel Xeon).", "a film's HSE06 single point in VASP, after one in r²SCAN+rVV10 (36 atoms): 3,004 s on 32 vCPUs (AMD EPYC).", "a crystal's single points in VASP, in r²SCAN+rVV10, r²SCAN, PBEsol and the LDA, with Bader's charges by critic2, 2 runs (12 atoms): 201 to 203 s each on 8 vCPUs (AMD EPYC).", "a crystal's one-shot HSE06 single point in VASP, after one in r²SCAN+rVV10, 4 runs (12 atoms): 144 to 199 s each on 8 vCPUs (AMD EPYC).", "a crystal's HSE06 single point in VASP, after one in r²SCAN+rVV10, 2 runs (12 atoms): 661 to 665 s each on 16 vCPUs (AMD EPYC).", "a crystal's single points in VASP, in r²SCAN+rVV10, r²SCAN, PBEsol and the LDA, with Bader's charges by critic2, 2 runs (12 atoms): 179 to 256 s each on 16 vCPUs (AMD EPYC).", "a crystal's HSE06 single point in VASP, after one in r²SCAN+rVV10, 2 runs (12 atoms): 838 to 1,148 s each on 32 vCPUs (AMD EPYC).", "a crystal's r²SCAN+rVV10 relaxation in VASP, with steps from PET-MAD, 2 runs (12 atoms): 330 to 446 s each on 8 vCPUs (Intel Xeon)."]}